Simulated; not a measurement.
{"step": "cyclo[C(CH2CH3)CH2CH2CH2CH]* → cyclo[C(CH2CH3)CH2CH2CHCH]* + H*", "face": "Co(0001)", "about": "Part of a network of reactions for the thermal atomic layer deposition of Co on itself. The slab was cut from the crystal at rev-vdW-DF2's lattice (a = 2.478, c = 4.003 Å), and is 6.0 Å thick, with its lowest 50% of atoms held. It's a magnet in rev-vdW-DF2, with up to 1.7 μB on an atom, and the learned potentials that proposed its structures take no spin. In rev-vdW-DF2's tests of this slab with Cl, CO and an adatom, a finer k-mesh than the energies' moved an energy of adsorption by up to 0.02 eV (1.2%), a wider cell (where the site was the same) by 0.01 eV (0.7%), and more held layers by 0.02 eV (0.9%), where the percentages are of those energies' mean size. r²SCAN+rVV10 makes the clean slab a stronger magnet than rev-vdW-DF2 does (1.80 μB an atom against 1.67), and can stand apart on it: counted from CH₄ and H₂, it puts a C atom 0.67 eV higher, against at most 0.13 on the pure metals without spin.", "method": "Plane-wave PAW DFT in our DFT code. rev-vdW-DF2 made the structures and vibrations, from starts that learned potentials proposed, and r²SCAN+rVV10, optB88-vdW and RPBE are single points on those structures. optB88-vdW is close kin to rev-vdW-DF2, so their agreement shows little, and RPBE has no dispersion, so it binds large fragments too weakly. A star marks what is adsorbed. Each fragment is alone in its cell on a clean face, where a film that grows is crowded and rough. Energies are electronic, with no zero-point energy unless they say so. The slab is Co64, with its lowest 32 atoms held, in a cell of 0.85 nm² by 25 Å, with a dipole correction. Its k-mesh is 2×2 shifted for structures and 3×3 shifted for energies, which are extrapolated from a Gaussian smearing of 0.2 eV. Each energy had a search for lower electronic states. rev-vdW-DF2's also tested for a magnet, and the other methods have spin only where it found one. Wavenumbers are with the slab held still, so by the reduced mass the stretch of a bond to one of its atoms is too low, by up to about half where that atom is much the lighter. Reactants and products are each at their lowest found, and apart, from runs that aren't among those timed here. Free molecules and solids were relaxed in rev-vdW-DF2 too, in cells and meshes of their own, and each method has one cutoff for them and the slab. Atoms count as bonded within 1.22 times the sum of their covalent radii plus 0.1 Å, and hollows of different stacking aren't told apart.", "search": "The learned potential PET-MAD began 18 scans and 40 guesses with the bonds half made, and refined the lowest, which it also tried at 24 other places. Another learned potential climbed from 32 copies of the lowest tops. DFT tried 4 of the lowest paths, and a lower one may exist. Moves between sites and conformers are taken to be faster than the step. One calculator jumped between all these structures, which is the likely cause of any warning on its trajectory's energy.", "known_errors": ["Against 15 barriers of small molecules on Ru, Rh, Ir and NiAl, derived from measurements (three are those of functionals that match molecular beams, one of them RPBE), the mean absolute error was 0.41 eV (46% of the mean size) in rev-vdW-DF2, 0.50 (55%) in r²SCAN+rVV10, 0.35 (39%) in optB88-vdW and 0.16 (18%) in RPBE. On average rev-vdW-DF2 put the 7 from the gas 0.56 eV (77%) too low, the 5 splittings on the surface 0.29 eV (31%) too low and the 3 recombinations 0.28 eV (22%) too high. In rev-vdW-DF2, 29 differences between them of over 0.2 eV (0.87 on average) were 58% off, and 86% had the right sign. So rev-vdW-DF2 missed our pass mark (0.2 eV and 25%, with differences under 50% off and 85% right in sign). RPBE met it. Trends between faces are barely tested. No measured case had a halogen, a precursor or a large ligand, or was on Mo or a silicide.", "A random 162 steps were searched again on PET-MAD alone, about three times as hard and from another seed. In rev-vdW-DF2 its top was over 0.1 eV lower (about 14% of a typical barrier) in 24, and that much higher in 11. Only 10 of the lower ones were converged saddles that lead to the products, and those were at most 0.5 eV lower.", "As a test of the program alone, VASP made r²SCAN+rVV10 single points on the same structures for 1099 steps of smaller fragments without spin. Its barriers differed from our DFT code's by a mean 0.004 eV (0.6% of their mean size), and by at most 0.03."], "outcome": "The top is a saddle that was converged on DFT's forces, with a negative curvature along its mode. DFT relaxations from its two sides gave the structures before and after it. Those could stop at 0.05 eV/Å, so either may be a shelf and no true minimum.", "top_above_the_reactants_eV": {"rev-vdW-DF2": 0.36, "r²SCAN+rVV10": 0.5, "optB88-vdW": 0.44, "RPBE": 0.4, "range": "0.14 eV, 33% of their mean size (0.14 eV without RPBE)"}, "top_above_the_free_molecule_eV": {"rev-vdW-DF2": -0.76, "r²SCAN+rVV10": -0.81, "optB88-vdW": -0.63, "RPBE": 1.12, "range": "1.93 eV, 233% of their mean size (0.18 eV without RPBE)", "signs": "differ, but only by RPBE's"}, "reaction_energy_eV": {"rev-vdW-DF2": -0.16, "r²SCAN+rVV10": -0.1, "optB88-vdW": -0.11, "RPBE": -0.04, "range": "0.12 eV, 117% of their mean size (0.06 eV without RPBE)", "signs": "agree"}, "rates": {"about": "By transition-state theory, at kT/h over the highest in free energy of the top and the two sides, with no tunnelling, diffusion or count of equivalent paths. Where two fragments meet, a constant is per site, and is to be multiplied by both coverages. The adsorbate's atoms vibrate harmonically on a rigid slab, with imaginary modes and those under 50 cm⁻¹ raised to that, which understates the entropy of what is loosely bound.", "°C": [200, 300, 400], "forward": {"rev-vdW-DF2_zero_point_change_to_the_top_eV": -0.13, "rev-vdW-DF2_prefactor_over_the_top_at_300_°C_per_s": "7.0e+12", "log10_rate_constant_per_s": {"rev-vdW-DF2": [10.3, 10.8, 11.2], "r²SCAN+rVV10": [8.8, 9.5, 10.1], "optB88-vdW": [9.5, 10.1, 10.6], "RPBE": [9.9, 10.5, 10.9], "range": [1.5, 1.3, 1.1], "range_without_RPBE": [1.5, 1.3, 1.1]}}, "backward": {"rev-vdW-DF2_zero_point_change_to_the_top_eV": 0.0, "rev-vdW-DF2_prefactor_over_the_top_at_300_°C_per_s": "8.9e+12", "log10_rate_constant_per_s": {"rev-vdW-DF2": [7.4, 8.4, 9.1], "r²SCAN+rVV10": [6.5, 7.6, 8.5], "optB88-vdW": [7.1, 8.1, 8.9], "RPBE": [8.2, 9.1, 9.7], "range": [1.7, 1.5, 1.2], "range_without_RPBE": [0.9, 0.8, 0.6]}}, "from_the_gas": {"about": "Of an ideal gas that is trapped at every collision, and then either leaves or takes this step, on 15 sites a nm².", "collisions_per_site_and_s_at_10_Pa": [8200.0, 7500.0, 6900.0], "log10_chance_per_collision": {"rev-vdW-DF2": [0.0, 0.0, 0.0], "r²SCAN+rVV10": [0.0, 0.0, 0.0], "optB88-vdW": [0.0, 0.0, -0.1], "RPBE": [-15.9, -14.0, -12.6], "range": [15.9, 14.0, 12.6], "range_without_RPBE": [0.0, 0.0, 0.1]}}}, "in_rev-vdW-DF2": {"apart": {"cyclo[C(CH2CH3)CH2CH2CH2CH]*": "C to 1 Co; C to 2 Co", "cyclo[C(CH2CH3)CH2CH2CHCH]*": "C to 1 Co (×2); C to 3 Co", "H*": "H to 3 Co"}, "along_the_path": {"before": {"eV_against_the_top_on_the_structures_mesh": -0.23, "parting_C11–H12_Å": 1.15, "bonded": "C to 1 Co; C to 3 Co; H to 1 Co"}, "top": {"eV_against_the_top_on_the_structures_mesh": 0.0, "parting_C11–H12_Å": 1.51, "bonded": "C to 1 Co (×2); C to 3 Co; H to 1 Co"}, "after": {"eV_against_the_top_on_the_structures_mesh": -0.25, "parting_C11–H12_Å": 2.21, "bonded": "C to 1 Co (×2); C to 3 Co; H to 3 Co"}}, "at_the_top": {"bonds_to_the_slab_Å": {"C8–Co(s)": [2.02], "C9–Co(s)": [2.17, 2.19, 2.27], "C11–Co(s)": [2.09], "H12–Co(s)": [1.59]}, "own_bonds_Å": {"C1–C5": 1.54, "C5–C8": 1.52, "C8–C9": 1.48, "C9–C11": 1.48, "C11–C14": 1.53, "C8–C17": 1.54, "C14–C17": 1.54}, "bader_charge_e": -0.43, "bader_charges_e": {"C1": 0.02, "C5": 0.06, "C8": -0.12, "C9": -0.25, "C11": -0.11, "C14": 0.04, "C17": 0.01}, "work_function_eV": {"clean": 5.21, "with_it": 3.96}, "d_band_centre_of_the_bonded_atoms_when_clean_eV": -1.39, "moment_of_the_cell_μB": {"clean": 106.89, "with_it": 105.01}, "largest_move_of_a_slab_atom_Å": 0.14, "wavenumbers_cm-1": "852i 61 79 106 122 143 198 211 222 277 321 355 448 533 569 637 695 747 766 824 887 908 917 963 988 1006 1018 1023 1063 1084 1123 1151 1165 1208 1214 1250 1280 1286 1291 1350 1399 1415 1424 1445 1448 1620 2624 2676 2838 2923 2929 2939 2965 2980 3002 3006 3014", "structure_Å": "C1 0.00 0.00 4.30; H2 -0.90 -0.22 4.90; H3 0.86 -0.49 4.79; H4 0.17 1.09 4.33; C5 -0.15 -0.50 2.85; H6 0.80 -0.30 2.32; H7 -0.27 -1.59 2.84; C8 -1.30 0.16 2.11; C9 -1.18 1.58 1.75; H10 -0.17 2.07 1.93; C11 -2.36 2.34 2.22; H12 -3.45 2.78 1.27; H13 -2.16 3.35 2.60; C14 -3.14 1.40 3.15; H15 -4.23 1.55 3.12; H16 -2.80 1.61 4.18; C17 -2.70 -0.01 2.73; H18 -3.44 -0.44 2.01; H19 -2.70 -0.73 3.56; Co(s) -1.23 0.02 0.10; Co(s) 0.02 2.20 0.02; Co(s) -2.48 2.22 0.14"}}, "notes": ["In RPBE the reactant lies above the free molecule at this structure, so that method's rates here mean little.", "No barrier was sought between the gas and its adsorbed state."], "run_times": ["a search for a fragment's poses with the learned potential PET-MAD (83 atoms): 712 s on 16 vCPUs (AMD EPYC).", "a search for a step's saddles with the learned potential PET-MAD (83 atoms): 756 s on 16 vCPUs (Intel Xeon).", "rev-vdW-DF2 search for a saddle and its ends in our DFT code, with the learned potential PET-MAD choosing the steps, 2 runs (83 atoms): 487 to 3,574 s each on 16 vCPUs (AMD EPYC, Intel Xeon).", "rev-vdW-DF2 relaxation of a slab in our DFT code (64 atoms): 82 s on 16 vCPUs (Intel Xeon).", "rev-vdW-DF2 single point on a slab in our DFT code, with a search for lower electronic states, 3 runs (64 to 83 atoms): 125 to 431 s each on 16 vCPUs (AMD EPYC, Intel Xeon).", "r²SCAN+rVV10 single point on a slab in our DFT code, with a search for lower electronic states, 2 runs (64 to 83 atoms): 301 to 352 s each on 16 vCPUs (AMD EPYC).", "optB88-vdW single point on a slab in our DFT code, with a search for lower electronic states, 2 runs (64 to 83 atoms): 136 to 319 s each on 16 vCPUs (AMD EPYC).", "RPBE single point on a slab in our DFT code, with a search for lower electronic states, 2 runs (64 to 83 atoms): 103 to 481 s each on 16 vCPUs (AMD EPYC, Intel Xeon).", "searches for saddles and their ends with a learned potential, and not DFT (83 atoms): 15 s on one shared H100.", "rev-vdW-DF2 force constants of an adsorbate by finite differences in our DFT code, 4 runs (83 atoms): 908 to 4,604 s each on 16 vCPUs (Intel Xeon)."]}